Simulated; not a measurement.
{"formula": "La3TaO7", "space_group": "Cmcm", "property": "Seebeck coefficient against doping and temperature", "of": {"carriers": "electrons"}, "method": {"name": "Boltzmann equation at a constant relaxation time, on HSE06's bands with spin–orbit coupling, as our own script fitted them to its levels and r²SCAN's", "program": "The DFT code and BoltzTraP2 26.3.1", "known_error": "In our only tests with gaps over 1 eV in r²SCAN, on three oxides and TiCoSb, whose gaps reach 2.2 eV, it fell short of all 14 measured coefficients, typically by a third."}, "notes": ["BoltzTraP2 interpolated the bands from 155 k-points that symmetry leaves distinct, and misses further points near the edges by about 1 meV.", "Each mass is that of one parabolic band with as many electrons and the same conductivity or Seebeck coefficient.", "The values without an axis are for grains of all orientations side by side.", "While one sign of carrier conducts, the coefficient depends on how the relaxation time changes with energy, and not on its length. The second set of values has scattering in proportion to the density of states, which in doped crystals missed measurements by more, nearly always falling short, and sometimes had the wrong sign.", "The highest power factor is sought among the dopings of 10¹⁷ to 10²¹ per cm³ that give the coefficient the carriers' own sign, and leave the Fermi level within 0.5 eV of the gap.", "Doping only moves the Fermi level in the static crystal's bands, which is crude at 10²¹ per cm³. Phonon drag and polarons are left out, and whether the crystal can be so doped or so heated isn't calculated.", "The remaining notes are on the crystal's structure and ground state.", "A crystal with this formula and space group has been made, but this one began from another, predicted structure, and needn't have the same arrangement of atoms.", "In a wide-gap oxide of Ti, V, Nb, Ta, Mo or W, the gap in r²SCAN is typically 0 to 15% below the measured edge of absorption, by our tests."], "caution": "The crystal's structure or ground state is in some doubt; see the notes after the results.", "structure": {"cell": {"a": 7.731, "b": 11.073, "c": 7.825}, "sites": [["La", "4a", 0, 0, 0], ["La", "8g", 0.2345, 0.2661, 0.25], ["Ta", "4b", 0, 0.5, 0], ["O", "4c", 0, 0.1333, 0.25], ["O", "4c", 0, 0.4513, 0.25], ["O", "4c", 0, 0.8715, 0.25], ["O", "16h", 0.1884, 0.3789, 0.5264]], "relaxed_in": "r²SCAN", "starting_structure": "a guess, made by putting other elements into another crystal's structure, and relaxing or resizing it with learned potentials"}, "values": {"net_doping_per_cm3": [1e+18, 1e+19, 1e+20, 1e+21], "seebeck_coefficient_microvolt_per_K": {"300 K": [-614, -417, -229, -60], "600 K": [-693, -495, -298, -111], "900 K": [-732, -534, -336, -144]}, "seebeck_coefficient_with_scattering_by_density_of_states_microvolt_per_K": {"300 K": [-519, -324, -157, -46], "600 K": [-642, -444, -253, -88], "900 K": [-695, -497, -301, -118]}, "seebeck_coefficient_by_axis_microvolt_per_K": {"a": {"300 K": [-605, -408, -222, -39], "600 K": [-672, -474, -276, -78], "900 K": [-708, -509, -311, -118]}, "b": {"300 K": [-590, -393, -207, -29], "600 K": [-660, -462, -264, -71], "900 K": [-699, -500, -302, -112]}, "c": {"300 K": [-621, -424, -235, -68], "600 K": [-702, -504, -307, -120], "900 K": [-740, -542, -344, -150]}}, "conductivity_over_relaxation_time_1e18_per_ohm_m_s": {"300 K": [0.019, 0.19, 1.8, 15], "600 K": [0.016, 0.16, 1.5, 13], "900 K": [0.013, 0.13, 1.3, 12]}, "conductivity_over_relaxation_time_by_axis_1e18_per_ohm_m_s": {"a": {"300 K": [0.005, 0.049, 0.47, 3.3], "600 K": [0.0037, 0.037, 0.36, 2.6], "900 K": [0.0029, 0.028, 0.28, 2.2]}, "b": {"300 K": [0.011, 0.11, 0.99, 5.9], "600 K": [0.0072, 0.072, 0.69, 4.6], "900 K": [0.0053, 0.053, 0.51, 3.8]}, "c": {"300 K": [0.041, 0.41, 4.0, 35], "600 K": [0.036, 0.36, 3.6, 32], "900 K": [0.032, 0.32, 3.2, 29]}}, "fermi_level_above_the_conduction_band_bottom_eV": {"300 K": [-0.11, -0.05, 0.01, 0.13], "600 K": [-0.29, -0.17, -0.05, 0.12], "900 K": [-0.49, -0.31, -0.13, 0.09]}, "conductivity_mass_in_electron_masses": {"300 K": [1.5, 1.5, 1.6, 1.9], "600 K": [1.8, 1.8, 1.8, 2.2], "900 K": [2.1, 2.1, 2.1, 2.4]}, "seebeck_mass_in_electron_masses": {"300 K": [2.5, 2.6, 2.6, 2.1], "600 K": [2.3, 2.3, 2.3, 2.0], "900 K": [2.1, 2.1, 2.1, 1.9]}, "highest_power_factor_over_relaxation_time_1e10_W_per_m_K2_s": {"300 K": 11, "600 K": 19, "900 K": 26}, "doping_at_that_power_factor_per_cm3": {"300 K": 3e+20, "600 K": 4e+20, "900 K": 6e+20}, "seebeck_coefficient_at_that_power_factor_microvolt_per_K": {"300 K": -159, "600 K": -177, "900 K": -181}, "gap_of_these_bands_eV": 5.13}, "ground_state": {"method": "r²SCAN", "program": "dft", "energy_above_hull_meV_per_atom": 6, "magnetic_order": "none"}, "notes_on_the_results": {"notes": ["The bands are r²SCAN's, corrected by a fit to HSE06's own levels at 38 k-points. Near the edges the fit misses a point that is left out of it by about 4 meV, on average.", "The bands have a gap of 5.13 eV, against a gap of 4.07 eV in r²SCAN with spin–orbit coupling. HSE06 places f bands only roughly, so these results would be unreliable if the narrow f bands of La lay near a band edge, which this calculation doesn't tell.", "Within 0.3 eV of their bottom, the conduction bands have minima at Γ (one valley) and at Γ (one valley, 0.20 eV higher).", "The remaining notes are on the crystal's structure and ground state.", "The crystal lies 6 meV per atom above another structure of this formula, one from the Materials Project in space group Cmcm too but with its atoms arranged differently."]}, "run_times": {"this_property": ["r²SCAN+SOC single point with band energies, 6 runs (22 atoms, 36 k-points): from 17 s (bands at 9 k-points) to 65 s (bands at 64 k-points) on 16 vCPUs (AMD EPYC), summing to 4.0 min.", "Gaussian-process model of a hybrid's correction to the bands, 3 runs: 1 to 2 s each on 4 vCPUs (AMD EPYC), summing to 5 s.", "HSE06+SOC single point with band energies, 5 runs (22 atoms, 3×3×3 k-mesh, bands at 6 k-points, light settings): 97 s to 1.8 min each on 32 vCPUs (AMD EPYC), summing to 8.5 min.", "BoltzTraP2, band interpolation and Boltzmann transport (22 atoms, 23 bands, 155 irreducible k-points): 6 s on 4 vCPUs (AMD EPYC).", "BoltzTraP2, band interpolation and search for valleys (22 atoms, 23 bands, 155 irreducible k-points): 3 s on 4 vCPUs (AMD EPYC).", "Together these used 5.6 vCPU-hours."]}}